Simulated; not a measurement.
{"formula": "Tl2PbSnF6", "space_group": "P1", "property": "effective masses", "method": {"name": "r²SCAN without spin–orbit coupling or phonons, as the bare bands' conductivity masses, averaged over each edge's carriers at 300 K", "program": "The DFT code and BoltzTraP2 26.3.1", "known_error": "Without spin–orbit coupling, masses in compounds of Tl, Pb, Bi, Po or At can be far off, and in our tests on two lead chalcogenides were about four times the measured ones or more."}, "notes": ["A carrier's mass is the harmonic mean over directions.", "The distance to the next band is the least at one k-point, among the states within 0.1 eV of the edge.", "Spin–orbit coupling on its heavy atoms can change the masses markedly.", "Coordinates of k are in the reciprocal axes of the conventional cell.", "The remaining notes are on the crystal's structure and ground state.", "Without spin–orbit coupling, the gap in r²SCAN of a halide of Tl or Pb is typically about 10% too narrow.", "With spin–orbit coupling a gap in r²SCAN is usually too narrow, so it needn't be nearer the real one than the gap without."], "structure": {"cell": {"a": 6.664, "b": 6.111, "c": 6.646, "alpha": 68.47, "beta": 54.4, "gamma": 69.36}, "sites": [["Tl", "1a", 0, 0, 0], ["Tl", "1a", 0.4923, 0.5064, 0.4988], ["Pb", "1a", 0.254, 0.2554, 0.2567], ["Sn", "1a", 0.769, 0.746, 0.7556], ["F", "1a", 0.1232, 0.8922, 0.5614], ["F", "1a", 0.0594, 0.3869, 0.6338], ["F", "1a", 0.43, 0.6008, 0.1166], ["F", "1a", 0.6282, 0.0553, 0.9231], ["F", "1a", 0.5391, 0.1253, 0.3617], ["F", "1a", 0.8838, 0.6035, 0.0167]], "relaxed_in": "r²SCAN", "starting_structure": "a calculated one from the Alexandria database"}, "values": {"electron_mass_mₑ": 0.92, "electron_masses_by_direction_mₑ": {"at 5° from [1−11]": 0.7, "at 18° from [10−1]": 0.96, "at 18° from b": 1.3}, "electron_mass_within_layers_mₑ": 1.1, "electron_density_of_states_mass_mₑ": 1.6, "effective_density_of_conduction_states_at_300_K_per_cm3": 5.1e+19, "conduction_bottom_at": "zone-boundary point k = (0.5, 0.5, 0)", "distance_to_the_next_conduction_band_eV": 0.29, "hole_mass_mₑ": 2.3, "hole_masses_by_direction_mₑ": {"at 14° from [1−11]": 1.7, "at 17° from [1−1−1]": 2.8, "at 15° from [11−1]": 3.0}, "hole_mass_within_layers_mₑ": 2.9, "hole_density_of_states_mass_mₑ": 2.3, "effective_density_of_valence_states_at_300_K_per_cm3": 8.5e+19, "valence_top_at": "Γ", "distance_to_the_next_valence_band_eV": 1.24}, "ground_state": {"method": "r²SCAN", "program": "dft", "energy_above_hull_meV_per_atom": 25, "magnetic_order": "none"}, "run_times": {"this_property": ["r²SCAN single point with band energies, 5 runs (10 atoms, 48 k-points): from 9 s (bands at 264 k-points) to 28 s (bands at 299 k-points) on 16 vCPUs, summing to 96 s.", "r²SCAN single point with band energies (10 atoms, 48 k-points, bands at 1 k-point): 14 s on 4 vCPUs (Intel Xeon).", "BoltzTraP2, band interpolation and Boltzmann transport (10 atoms, 3 bands, 671 irreducible k-points): 12 s on 4 vCPUs (AMD EPYC).", "Together these used 27 vCPU-minutes."]}}